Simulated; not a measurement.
{"formula": "Nb5ZnSb2", "space_group": "I4/mcm", "property": "plasma frequency and Fermi velocity", "method": {"name": "r²SCAN", "program": "The DFT code and BoltzTraP2 26.3.1", "known_error": "In our tests on 28 metals, its plasma frequencies missed the measured ones by 13% in the median and were mostly too high, most of all in the magnets Fe and FeSn, at 1.7 and 2.6 times the measured."}, "notes": ["BoltzTraP2 interpolated the bands from 1188 irreducible k-points. The sums over the Fermi surface are at 300 K, without spin–orbit coupling. The plasma frequency is Drude's, unscreened. All electrons are taken to have one mean free path λ, which isn't calculated. Correlations that make electrons heavier are left out."], "values": {"plasma_frequency_eV": 2.55, "rms_fermi_velocity_1e5_m_per_s": 2.59, "resistivity_times_mean_free_path_1e-16_ohm_m2": 22.9, "lowest_plasma_frequency_eV": 2.35, "highest_plasma_frequency_eV": 2.91, "resistivity_times_mean_free_path_along_best_axis_1e-16_ohm_m2": 19.3, "resistivity_times_mean_free_path_along_worst_axis_1e-16_ohm_m2": 25.3}, "structure": {"cell": {"a": 10.584, "c": 5.195}, "sites": [["Nb", "4b", 0, 0.5, 0.25], ["Nb", "16k", 0.0727, 0.2188, 0], ["Zn", "4a", 0, 0, 0.25], ["Sb", "8h", 0.1678, 0.6678, 0]], "relaxed_in": "r²SCAN", "starting_structure": "a calculated one, made by putting other elements into a structure from the Materials Project or the Crystallography Open Database and relaxing it with the learned potential PET-OMat"}, "ground_state": {"method": "r²SCAN", "program": "dft", "energy_above_hull_meV_per_atom": 48, "magnetic_order": "none"}, "notes_on_the_results": {"notes": ["The plasma frequency is 2.35 eV in the ab plane and 2.91 along c, with a root mean square of 2.55. On their own k-mesh, these sums have 0.67 states per eV and atom at the Fermi level.", "The resistivity times λ is 25.3 × 10⁻¹⁶ Ω m² in the ab plane and 19.3 along c, with a harmonic mean of 22.9."]}, "run_times": {"this_property": ["r²SCAN single point with band energies, 9 runs (16 atoms, 160 k-points): from 9 s (bands at 42 k-points) to 66 s (bands at 320 k-points) on 16 vCPUs, summing to 5.2 min.", "BoltzTraP2, band interpolation and Boltzmann transport, 5 runs (16 atoms, 9 bands): from 3 s (110 irreducible k-points) to 12 s (1,188 irreducible k-points) on 4 vCPUs (Intel Xeon), summing to 30 s.", "Together these used 84 vCPU-minutes."]}}